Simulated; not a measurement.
{"material": "amorphous Al₇₀Mg₂₄Hf₆ oxide", "nominal_atomic_percent": {"Al": 29.05, "Hf": 2.49, "Mg": 9.96, "O": 58.51}, "how_its_cells_were_made": "The learned potential PET-MAD-S 1.6 cooled 6 melts of about 100 atoms (starting temperature 3100 to 3600 K) at 68 to 78 K/ps, with its pressure corrected to DFT's, to 45% of their starting temperature, and then to 300 K in a few ps. VASP, in r²SCAN+rVV10 without spin, then relaxed each glass's atoms and volume at 0 K. Springs kept the hot anions from pairing. So fast a quench leaves more disorder than a real glass has, and the composition may really crystallise or unmix.", "cell": "Number 5 of 6. One cell's values scatter about the glass's.", "atoms_in_the_cell": {"Al": 30, "Hf": 2, "Mg": 10, "O": 59}, "structure": {"method": "A learned potential's quench, last relaxed in r²SCAN+rVV10 by our DFT code.", "cubic_cell_side_angstrom": 10.46, "positions_angstrom": {"Al": [[0.77, 2.26, 4.23], [3.51, 0.11, 8.41], [0.02, 4.93, 4.11], [1.87, 6.52, 8.37], [0.88, 9.48, 7.11], [2.95, 4.88, 5.92], [7.76, 10.3, 2.87], [4.38, 7.45, 7.63], [6.0, 4.38, 4.96], [0.03, 4.45, 8.51], [7.43, 8.01, 8.37], [4.6, 9.44, 5.72], [8.15, 3.16, 10.12], [3.07, 4.54, 10.36], [6.13, 7.77, 1.85], [4.52, 2.19, 6.47], [1.74, 2.11, 7.17], [8.39, 6.83, 10.45], [6.78, 0.99, 8.47], [7.72, 4.82, 7.75], [1.86, 8.13, 4.35], [10.22, 9.88, 3.25], [4.41, 2.45, 9.72], [1.6, 9.12, 10.0], [5.75, 1.17, 4.37], [8.08, 2.98, 3.09], [3.28, 7.22, 0.6], [0.53, 7.0, 1.97], [2.39, 2.11, 1.74], [1.13, 1.64, 9.81]], "Hf": [[4.6, 10.33, 1.21], [8.03, 10.01, 6.23]], "Mg": [[2.69, 4.89, 3.11], [6.92, 7.05, 5.48], [9.02, 10.27, 10.38], [9.44, 2.05, 7.15], [2.98, 0.47, 3.79], [4.41, 7.05, 4.17], [5.82, 5.54, 9.66], [9.92, 6.95, 6.2], [7.97, 6.0, 2.89], [10.22, 3.95, 1.28]], "O": [[4.1, 9.24, 7.44], [8.74, 9.68, 4.25], [9.82, 3.27, 3.64], [6.76, 5.23, 6.3], [5.71, 2.71, 5.32], [9.53, 4.27, 9.98], [0.57, 2.6, 8.43], [0.92, 2.46, 0.87], [3.29, 9.7, 9.96], [6.22, 10.03, 5.09], [5.45, 1.12, 10.36], [1.27, 8.33, 8.45], [3.38, 5.61, 1.26], [3.09, 6.26, 7.0], [8.16, 6.26, 8.76], [1.57, 7.77, 0.72], [9.83, 10.37, 7.05], [0.91, 0.55, 3.86], [6.93, 9.73, 8.03], [3.41, 7.0, 9.32], [4.11, 0.82, 5.47], [8.3, 3.23, 1.41], [9.22, 10.38, 1.88], [4.32, 5.0, 4.71], [5.87, 7.15, 8.49], [4.47, 8.19, 1.45], [3.53, 3.02, 0.8], [0.89, 8.32, 5.79], [4.41, 4.18, 9.29], [5.01, 1.49, 8.02], [2.59, 6.77, 3.6], [6.37, 7.1, 3.47], [4.81, 0.88, 2.93], [3.1, 3.22, 6.69], [3.35, 9.08, 4.45], [0.41, 5.92, 7.56], [2.06, 0.35, 7.29], [0.71, 5.27, 2.45], [5.11, 7.68, 5.89], [9.15, 3.97, 7.35], [0.56, 2.26, 5.92], [8.19, 7.96, 6.66], [8.15, 1.46, 9.56], [2.71, 0.41, 1.74], [8.37, 8.49, 9.86], [2.83, 1.7, 9.17], [6.58, 9.48, 1.87], [6.94, 3.92, 9.1], [9.32, 6.7, 1.46], [1.63, 4.98, 9.45], [6.79, 6.5, 0.8], [0.58, 8.36, 3.11], [2.26, 2.76, 3.36], [7.35, 1.45, 3.52], [7.59, 1.41, 6.88], [0.5, 0.02, 9.96], [9.28, 6.11, 4.48], [7.12, 4.34, 3.61], [1.49, 4.75, 4.98]]}}, "density": {"method": "The volume that VASP's r²SCAN+rVV10 gave after the learned potential's quench.", "known_error": "It was 4% from the measured density (root mean square) in 45 oxide glasses and dense films.", "g_per_cm3": 3.42}, "thermal_conductivity": {"method": "Calculated by the harmonic theory of Allen and Feldman, in r²SCAN+rVV10 without spin, by our plane-wave PAW DFT code. That relaxed the cell's atoms again at its volume, to 0.003 eV/Å, and found its force constants by perturbation theory, at 500 eV and Γ. They were interpolated to 4×4×4 wavevectors, with the long-ranged forces of the Born charges. A mode's diffusivity sums its couplings to the others by the heat flux, and we gave that sum's delta function a Gaussian's standard deviation of 1.4 meV, which is four spacings of the lower half of the modes. The modes have Bose–Einstein statistics, and the structure is frozen at every temperature. Anharmonicity, the long free paths of sound waves, any electrons' heat and a film's interfaces are left out.", "known_error": "It usually reads low, and it failed its check on films. For about 55 bulk oxide glasses at room temperature, it gave a median 0.8 of the measured value, and 0.65 to 1.1 for eight in ten. About a quarter of those were measured as diffusivities, which we multiplied by our own heat capacities. For 19 oxide and nitride films the median was 0.8 too, but that range was 0.5 to 1.6, and it predicted the changes between one laboratory's films no better than assuming none. In–Zn and In–Ga–Zn oxides read 0.45 to 0.75, and no oxide of Hf or Zr could be checked. Other temperatures are nearly unchecked, and the cold values can be much lower still, as Si₃N₄'s was at 100 K.", "at_300_k_w_per_m_k": 1.36, "along_x_y_and_z_at_300_k_w_per_m_k": [1.41, 1.39, 1.3], "by_temperature_w_per_m_k": {"100 K": 0.543, "150 K": 0.849, "200 K": 1.08, "250 K": 1.24, "300 K": 1.36, "400 K": 1.52, "500 K": 1.6, "600 K": 1.66}}, "dielectric_response": {"method": "Perturbation theory in r²SCAN+rVV10 by our DFT code, on a shifted 2×2×2 mesh, with the ions' part from the harmonic modes at Γ. One soft mode can dominate that part in a cell.", "known_error": "These weren't themselves checked against measurements. In 356 oxide cells both constants were a median 2% above those of a method in VASP, whose static constant erred by about 25% against measured oxides. That one was 1.6 to 1.8 times too high for five of nine films with much La or Zr, and only 0.4 to 0.6 of the four highest measured constants, those of Nb₂O₅, SrTa₂O₆, LaLuO₃ and a bismuth borate.", "electronic_dielectric_constant": 2.84, "static_dielectric_constant": 9.08, "mean_born_charges_e": {"Al": 2.68, "Hf": 4.27, "Mg": 2.03, "O": -1.85}}, "run_times": ["r²SCAN+rVV10 relaxation, perturbation theory with a field and Allen–Feldman sums in our DFT code (101 atoms): 302 s on 16 vCPUs (AMD EPYC)."]}